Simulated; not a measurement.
{"formula": "Ba2Pd4In3Bi", "space_group": "P-4m2", "property": "plasma frequency and Fermi velocity", "method": {"name": "r²SCAN", "program": "The DFT code and BoltzTraP2 26.3.1", "known_error": "In our tests on 28 metals, its plasma frequencies missed the measured ones by 13% in the median and were mostly too high, most of all in the magnets Fe and FeSn, at 1.7 and 2.6 times the measured."}, "notes": ["BoltzTraP2 interpolated the bands from 544 irreducible k-points. The sums over the Fermi surface are at 300 K, without spin–orbit coupling. The plasma frequency is Drude's, unscreened. All electrons are taken to have one mean free path λ, which isn't calculated. Correlations that make electrons heavier are left out."], "structure": {"cell": {"a": 4.859, "c": 10.67}, "sites": [["Ba", "2g", 0, 0.5, 0.2393], ["Pd", "1a", 0, 0, 0], ["Pd", "1b", 0.5, 0.5, 0], ["Pd", "2g", 0, 0.5, 0.6308], ["In", "1c", 0.5, 0.5, 0.5], ["In", "2g", 0, 0.5, 0.8856], ["Bi", "1d", 0, 0, 0.5]], "relaxed_in": "r²SCAN", "starting_structure": "a calculated one from the Alexandria database"}, "values": {"plasma_frequency_eV": 3.79, "rms_fermi_velocity_1e5_m_per_s": 5.79, "resistivity_times_mean_free_path_1e-16_ohm_m2": 20.6, "lowest_plasma_frequency_eV": 2.18, "highest_plasma_frequency_eV": 4.37, "resistivity_times_mean_free_path_along_best_axis_1e-16_ohm_m2": 15.4, "resistivity_times_mean_free_path_along_worst_axis_1e-16_ohm_m2": 63.0}, "ground_state": {"method": "r²SCAN", "program": "dft", "energy_above_hull_meV_per_atom": 92, "magnetic_order": "none"}, "notes_on_the_results": {"notes": ["The plasma frequency is 4.37 eV in the ab plane and 2.18 along c, with a root mean square of 3.79. On their own k-mesh, these sums have 0.41 states per eV and atom at the Fermi level.", "The resistivity times λ is 15.4 × 10⁻¹⁶ Ω m² in the ab plane and 63.0 along c, with a harmonic mean of 20.6."]}, "run_times": {"this_property": ["r²SCAN single point with band energies (10 atoms, 192 k-points, bands at 40 k-points): 35 s on 4 vCPUs (AMD EPYC).", "r²SCAN single point with band energies, 6 runs (10 atoms, 192 k-points): from 18 s (bands at 92 k-points) to 44 s (bands at 320 k-points) on 16 vCPUs (AMD EPYC), summing to 3.2 min.", "BoltzTraP2, band interpolation and Boltzmann transport, 4 runs (10 atoms, 6 bands): from 3 s (40 irreducible k-points) to 5 s (544 irreducible k-points) on 4 vCPUs (Intel Xeon), summing to 15 s.", "Together these used 55 vCPU-minutes."]}}